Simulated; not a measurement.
{"formula": "RbLiV2O6", "space_group": "C2/c", "property": "spin–orbit splittings at the band edges", "method": {"name": "r²SCAN with spin–orbit coupling", "program": "dft", "known_error": "In our tests on 11 semiconductors with no atom heavier than tellurium, r²SCAN's split-off energies were typically 5% under the measured ones (in Carrier and Wei, arXiv:cond-mat/0403409), while its gaps are usually too narrow, and its spin splittings have had only one test against measurement (Sakano et al., arXiv:1205.3005)."}, "notes": ["The bands, and so the gap, were made self-consistent with spin–orbit coupling, with no atom moved.", "The crystal has an inversion, which with time reversal keeps every level twofold, so no band's spins are split.", "Coordinates of k are in the reciprocal axes of the conventional cell.", "The remaining notes are on the crystal's structure and ground state.", "In a chromate or an alkali metal's vanadate, the gap in r²SCAN can be too wide, as four were by 15 to 23% in our tests."], "values": {"r²SCAN_gap_without_the_coupling_eV": 3.22, "r²SCAN_gap_with_the_coupling_eV": 3.22, "valence_top_at": "near k = (0.58, 0, 0.29)", "conduction_bottom_at": "zone-boundary point k = (0, 1, 0)", "valence_spin_splitting_meV": 0, "valence_spin_splitting_coefficient_α_eV_Å": 0, "conduction_spin_splitting_meV": 0, "conduction_spin_splitting_coefficient_α_eV_Å": 0}, "structure": {"cell": {"a": 10.037, "b": 11.708, "c": 5.826, "beta": 109.46}, "sites": [["Rb", "4e", 0, 0.1116, 0.25], ["Li", "4e", 0, 0.7739, 0.25], ["V", "8f", 0.1832, 0.4207, 0.1572], ["O", "8f", 0.0893, 0.306, 0.0519], ["O", "8f", 0.1466, 0.1116, 0.756], ["O", "8f", 0.151, 0.4741, 0.424]], "relaxed_in": "r²SCAN", "starting_structure": "a calculated one from the Alexandria database"}, "ground_state": {"method": "r²SCAN", "program": "dft", "energy_above_hull_meV_per_atom": 34, "magnetic_order": "none"}, "notes_on_the_results": {"notes": ["Without the coupling, neither edge is a threefold level that lies clear of the other bands, so no split-off energy is given."]}, "run_times": {"this_property": ["r²SCAN+SOC single point with band energies (20 atoms, 36 k-points, with a search for the band edges over many further k-points): 7 s on 16 vCPUs (AMD EPYC)."]}}